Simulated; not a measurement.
{"formula": "Sr3Ag3Zn", "space_group": "C2/m", "property": "plasma frequency and Fermi velocity", "method": {"name": "r²SCAN", "program": "The DFT code and BoltzTraP2 26.3.1", "known_error": "In our tests on 28 metals, its plasma frequencies missed the measured ones by 13% in the median and were mostly too high, most of all in the magnets Fe and FeSn, at 1.7 and 2.6 times the measured."}, "notes": ["BoltzTraP2 interpolated the bands from 2881 irreducible k-points. The sums over the Fermi surface are at 300 K, without spin–orbit coupling. The plasma frequency is Drude's, unscreened. All electrons are taken to have one mean free path λ, which isn't calculated. Correlations that make electrons heavier are left out."], "structure": {"cell": {"a": 11.666, "b": 4.581, "c": 16.093, "beta": 110.61}, "sites": [["Sr", "4i", 0.0432, 0, 0.3909], ["Sr", "4i", 0.1019, 0, 0.9213], ["Sr", "4i", 0.2542, 0, 0.236], ["Ag", "4i", 0.3629, 0, 0.4572], ["Ag", "4i", 0.3935, 0, 0.9208], ["Ag", "4i", 0.4472, 0, 0.76], ["Zn", "4i", 0.2504, 0, 0.6021]], "relaxed_in": "r²SCAN", "starting_structure": "a calculated one from the Alexandria database"}, "values": {"plasma_frequency_eV": 2.92, "rms_fermi_velocity_1e5_m_per_s": 4.44, "resistivity_times_mean_free_path_1e-16_ohm_m2": 27.5, "lowest_plasma_frequency_eV": 2.34, "highest_plasma_frequency_eV": 3.25, "resistivity_times_mean_free_path_along_best_axis_1e-16_ohm_m2": 23.5, "resistivity_times_mean_free_path_along_worst_axis_1e-16_ohm_m2": 38.2}, "ground_state": {"method": "r²SCAN", "program": "dft", "energy_above_hull_meV_per_atom": 7, "magnetic_order": "none"}, "notes_on_the_results": {"notes": ["The plasma frequency is 3.25 eV along b, 3.09 normal to the ab plane and 2.34 along a, with a root mean square of 2.92. On their own k-mesh, these sums have 0.48 states per eV and atom at the Fermi level.", "The resistivity times λ is 23.5 × 10⁻¹⁶ Ω m² along b, 24.9 at 6° from the normal to the ab plane and 38.2 at 6° from a, with a harmonic mean of 27.5."]}, "run_times": {"this_property": ["r²SCAN single point with band energies, 13 runs (14 atoms, 120 k-points): from 18 s (bands at 64 k-points) to 2.5 min (bands at 320 k-points) on 16 vCPUs (AMD EPYC), summing to 13 min.", "BoltzTraP2, band interpolation and Boltzmann transport, 5 runs (14 atoms): from 2 s (8 bands, 64 irreducible k-points) to 48 s (9 bands, 2,881 irreducible k-points) on 4 vCPUs (AMD EPYC), summing to 63 s.", "Together these used 3.5 vCPU-hours."]}}